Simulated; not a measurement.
{"formula": "MnAu8Zn5", "space_group": "I-4", "property": "magnetic ground state among collinear orders", "method": {"name": "r²SCAN", "program": "dft", "known_error": "On metals of V to Ni other than oxides and halides in our tests, it told rightly whether a magnet has a net moment or is an antiferromagnet in 82 of 96, made strong magnets' net moments 14% too large on average, and gave moments to 13 of 22 that have no magnetic order. Its competing phases and elements may have used any of our builds. Put on one zero, their energies agreed within 0.13 meV per atom in nine of ten, but about one magnetic run in fifty ended in another state."}, "notes": ["The moments are spins alone, and a site's is that within a sphere whose radius is about 0.4 of its atom's shortest bond.", "The values with spin–orbit coupling rest on a further run, with no atom moved and the spins started along c. All the others leave it out.", "Plain r²SCAN's moments in the antiferromagnetic metals that we tested were about right where the measured ones are large, but 1 to 2 μB too high where those are about 2 μB or less. Plain r²SCAN also gives moments, small or large, to many metals that have no magnetic order."], "caution": "Some of these results are doubtful; see the notes after them.", "values": {"magnetic_order": "antiferromagnetic", "kind_of_order_is_decided_in_this_method": true, "net_moment_μB_per_formula_unit": 0.0, "site_moments_μB": {"Mn": [4.2, -4.2]}, "with_spin_orbit": {"sizes_of_spin_moments_μB": {"Mn": 4.19}}, "without_it_on_the_same_k_points": {"sizes_of_spin_moments_μB": {"Mn": 4.2}}, "list_of_orders": [{"order": "the ground state's order (spins opposed in all of the Mn–Mn pairs at 6.76 Å)", "energy_meV_per_magnetic_atom": -14.6}, {"order": "parallel spins", "energy_meV_per_magnetic_atom": 0}, {"order": "spins opposed in half of the Mn–Mn pairs at 6.76 Å", "energy_meV_per_magnetic_atom": 8.7}]}, "structure": {"cell": {"a": 7.772, "c": 7.881}, "sites": [["Mn", "2a", 0, 0, 0], ["Au", "8g", 0.0705, 0.1675, 0.3154], ["Au", "8g", 0.0952, 0.3341, 0.9798], ["Zn", "2c", 0, 0.5, 0.25], ["Zn", "8g", 0.1263, 0.2743, 0.6531]], "relaxed_in": "r²SCAN", "starting_structure": "a calculated one from the Alexandria database"}, "ground_state": {"method": "r²SCAN", "program": "dft", "energy_above_hull_meV_per_atom": 91}, "notes_on_the_results": {"notes": ["By their coarse meshes of k-points, the list's energies can be several meV off.", "Spins are opposed in all of the Mn–Mn pairs at 6.76 Å and in none at 7.77 Å. The spins form alternating (001) layers, 3.9 Å apart. With its spins parallel, the net moment is 4.19 μB per formula unit, which counts the spin outside the spheres too.", "This is the lowest state found from three collinear starts. The list's distances and energies, per Mn, are from rougher runs with fewer k-points, on the structure relaxed from parallel spins. With the full k-points, and relaxed only where that promised a gain, this state lies 10.7 meV per Mn below parallel spins. Relaxing this order promised next to no gain, so its structure is the one to which the parallel start relaxed."]}}